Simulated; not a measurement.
{"title": "Selective deposition: H₂ [hydrogen] on what Ru(acac)₃ [tris(acetylacetonato)ruthenium] leaves on amorphous HfO₂ with 6.7 OH per nm²", "notation": "A star marks what is bound to the surface. acac is acetylacetonato. Where an atom is called the face's, it may be the fragment's.", "series": [{"series": "Selective deposition: H₂ [hydrogen] on what Ru(acac)₃ [tris(acetylacetonato)ruthenium] leaves on each surface", "what_changes": "the surface"}, {"series": "Selective deposition: H₂ [hydrogen] on what each precursor leaves on amorphous HfO₂ with 6.7 OH per nm²", "what_changes": "the precursor"}, {"series": "Selective deposition: each co-reactant on what Ru(acac)₃ [tris(acetylacetonato)ruthenium] leaves on amorphous HfO₂ with 6.7 OH per nm²", "what_changes": "the co-reactant"}], "method": {"slab": "The slab was cut from a glass that the learned potential PET-MAD-S 1.6 quenched from the melt, and that r²SCAN+rVV10 relaxed to zero stress. Its lower part is held, and carries three split water molecules. That potential placed the water, and annealed the slab, and r²SCAN+rVV10 then chose among several forms. The cell holds 2 copies of that patch, and the counts and areas in its description are for one. It carries the product of the fastest first reaction that was found, O–H* + Ru(acac)₃ → O–Ru(acac)₂* + Hacac. For this record DFT relaxed all but the 98 held atoms of the slab's 238 (Hf₅₆RuC₁₀H₄₁O₁₃₀), in a periodic cell of 15.25 by 15.68 Å at 91° (2.39 nm²) that is 32.5 Å high.", "dft": "Plane-wave PAW DFT, with a cutoff of 540 eV (around which the plane waves fade out), the Γ point alone, Gaussian smearing of 0.01 eV and a dipole correction. Each gas is one molecule in a box, at the same cutoff. Structures were converged on r²SCAN+rVV10's own forces, to 0.03 eV/Å unless a doubt says otherwise, by our optimiser, in which a learned potential only chooses the next point. Each energy is then a single point with a search for lower electronic states, magnetic ones included. The values in HSE06-D3(BJ), optB88-vdW and rev-vdW-DF2 are such single points on r²SCAN+rVV10's structures, and not those methods' own minima or saddles. ωB97M-V was run only where r²SCAN+rVV10 gives the slab a gap of over 1.2 eV in all the states concerned.", "search_for_poses": "The bound state is the lowest unreacted one that the searches for reactions met, so only places near the reacting sites were tried.", "search_for_reactions": "The sorts of reaction were chosen by rule, from the molecule's groups and the face's sites. Each was searched with the potential PET-MAD (PET-MAD-S 1.6, learned from r²SCAN without spin), with D3(BJ) added, from many docked starts at a few sites of each kind, by climbing from half-made bonds and by driving them. A second search with a learned potential proposed further paths. DFT followed the likeliest paths of the likeliest sorts, going by their tops and by how firmly their products are held. A product is its own path's, and a lower one may lie at another site. A saddle has a negative curvature in DFT, and was followed down on both sides. No barrier was searched for between the gas, the bound state and a path's own start. A lower path, or another reaction altogether, may exist.", "warnings": "The optimiser's points go through the program's interface for dynamics, which can warn of a trajectory's energy whenever the search jumps to an unrelated structure. A real change of electronic state at a given structure shows against its single point, and is then listed as a doubt.", "states": "All of these are r²SCAN+rVV10's, unless a key names another method. An atom's number is its place in the cell, and a bonded neighbour is any atom within about 1.3 times the sum of the covalent radii, which at a saddle can be a mere contact. Energies count from the surface before the step, with any arriving gas far away. An imaginary wavenumber is from DFT's curvature along a direction that the optimiser's model gave, so its size is a lower limit. Atoms' moments are Hirshfeld's. A slab's gap and edges are those of the whole thin slab at its k-points, surface states and underside included, so they aren't the material's own. Where a molecule has no bound empty level, its LUMO is a state of its box. The dipole is the whole cell's, and is positive where its positive end is on top. Lists of vibrations hold the other atoms still, and so can give a smaller imaginary one. Positions are those of the molecule and the atoms that hold it, with the vacuum along +z."}, "known_errors": ["This method's transition states missed our check against measurements: r²SCAN+rVV10 put 18 of 19, mostly of small molecules on silicon and metals, lower against the gas than experiments do, and was off by 0.38 eV on average (76% of their mean size, or 3.7 decades in a rate at 250 °C), and rev-vdW-DF2 by 0.30 eV (59%). A second check judged r²SCAN+rVV10's mean errors by pass marks that we fixed beforehand. Its measurements are mostly of small molecules, and its desorptions mostly of weakly bound ones, near 200 K. The 55 free-energy barriers to desorption from metals were 22% off, mostly too high, which passes, but is no better than guessing one value for all (rev-vdW-DF2 was 30% off, mostly too low, and misses). Without Au and Ag r²SCAN+rVV10's error is 32%, which would miss. The 31 on bare oxides and graphite were 18% off, which passes (rev-vdW-DF2 was 29% off, and misses). The 20 prefactors of desorption were 1.5 decades off, mostly too high, which only just passes, but is no better than guessing one value for all. The 16 free-energy barriers to a first reaction on metals were 26% off, mostly too low, which misses (rev-vdW-DF2 was 26% off, mostly too low, and misses). The 14 free-energy barriers to a layer's decomposition on metals were 51% off, mostly too high, which misses, and is no better than guessing one value for all (rev-vdW-DF2 was 50% off, and misses). The worst was four times too high, in a perfect layer that left its fragments no free site, and 3 more layers gave no value. The 10 chances that a precursor reacts at a collision were 4.2 decades off, too high in 8, which misses, and is no better than guessing one value for all (rev-vdW-DF2 was 4.0 decades off, too high in 8, and misses). About half of those references are our estimates from the dose that saturates a face, whereas the calculation is for its best site. The 12 chances that H₂ or CH₄ reacts at a collision with a metal were 1.6 decades off, too high in 12, which passes (rev-vdW-DF2 was 1.0 decades off, too high in 10, and passes). The 43 full layers' densities were 27% off, which misses. On metals the outcome was right for 42 of 43 molecules that react on heating, and 18 of 27 that leave whole, which misses. Another 5 of its slowest cases hadn't ended. No rate was checked for a precursor of Mo, Ru or Hf, on a native oxide, or for any precursor on a layer.", "In r²SCAN+rVV10, 39 bound states moved by 0.02 eV on average (1% of the binding), and by 0.2 eV at most. The tops of 34 fastest reactions moved by 0.11 eV (11% of the barrier): four were lower by 0.1 to 0.5 eV, and three were higher, the worst by 0.8 and 1.2 eV. Once a slower reaction's top fell by 0.5 eV, which made it the fastest. Both searches share their potentials and their rules for sites, so they can miss the same path.", "Outside the rates, energies are electronic ones, extrapolated to no smearing, with no zero-point, thermal or entropy terms and no spin–orbit coupling. They hold for this slab and coverage, and the slab's size wasn't varied for this case.", "The face is one ideal slab, without steps, defects or impurities other than any that its description names, and it carries one such molecule in each cell.", "These are calculated steps on ideal slabs, and no forecast of whether or where a film grows, even where the methods agree. A rule that we built on such steps called 22 of 50 published cases of selective deposition rightly (44%), where always saying “no selectivity” gets 25."], "doubts": ["This is one patch of 1.2 nm² of one glass, whose sites differ from each other and from other patches'."], "binding": {"reference": "The binding counts from another form of the surface, 0.09 eV below the prepared one in r²SCAN+rVV10, which was met in this search, so that the surface's own rearrangement isn't taken for binding. “The surface alone” below is that form, whose levels and dipole can differ from the prepared one's.", "value": {"quantity": "adsorption energy, which is negative where it binds. With its sign turned it's the barrier to desorption, if none lies in the way of adsorption", "eV": {"r²SCAN+rVV10": -0.08, "HSE06-D3(BJ)": -0.1, "optB88-vdW": -0.11, "rev-vdW-DF2": -0.08}, "agreement": "The slab's 4 methods with dispersion agree on the sign, and span 0.03 eV, about a value near zero."}, "held_by": "no bond or hydrogen bond, going by distances", "shortest_distances_Å": {"its H to the face's O": 2.78}, "states": {"the surface alone": {"bonded_neighbours_Å": {"O213": "C212 1.28, Ru210 1.99", "O231": "C229 1.27, Ru210 2.00"}, "bader_charges_e": {"O213": -1.15, "O231": -1.15}, "moments_muB": {"cell": 1.0, "Ru210": 0.81}, "gap_eV": {"r²SCAN+rVV10": 1.02, "HSE06-D3(BJ)": 2.61}, "band_edges_from_the_vacuum_eV": {"r²SCAN+rVV10": {"highest_filled": -4.11, "lowest_empty": -3.09}, "HSE06-D3(BJ)": {"highest_filled": -5.0, "lowest_empty": -2.39}}, "dipole_e_Å": 1.38}, "the free molecule": {"bonded_neighbours_Å": {"H239": "H240 0.74", "H240": "H239 0.74"}, "bader_charges_e": {"H239": 0.0, "H240": 0.0}, "homo_lumo_gap_eV": {"r²SCAN+rVV10": 10.91, "HSE06-D3(BJ)": 11.49}}, "the bound molecule": {"bonded_neighbours_Å": {"O213": "C212 1.28, Ru210 1.99", "O231": "C229 1.28, Ru210 2.00", "H239": "H240 0.75", "H240": "H239 0.75"}, "bader_charges_e": {"O213": -1.15, "O231": -1.15, "H239": -0.04, "H240": 0.04, "sum over the atoms from the gas": 0.0}, "moments_muB": {"cell": 1.0, "Ru210": 0.81}, "gap_eV": {"r²SCAN+rVV10": 1.01, "HSE06-D3(BJ)": 2.6}, "dipole_e_Å": 1.36}}, "vibrations": {"method": "r²SCAN+rVV10, harmonic, with imaginary wavenumbers written as negative", "moving_atoms": "H2", "zero_point_energy_less_the_reactants_eV": 0.05, "wavenumbers_per_cm": [4370, 325, 241, 165, 110, 76]}, "positions_Å": "Ru210 14.09 6.22 19.12; C212 14.74 6.58 21.92; O213 15.16 6.12 20.80; C229 15.54 3.87 18.25; O231 15.52 5.14 18.23; H239 18.47 5.97 19.79; H240 17.73 6.00 19.68"}, "reactions": [{"sort": "transfer of its hydrogen to the fragment's acac", "equation": "Ru(acac)₂* + H₂ → RuH(acac)* + Hacac", "reacting_bonds": {"where_the_path's_search_began": "at the grafted Ru, with the molecule's hydrogen going straight to the acac", "bonds_to_form": ["H240–O213", "Ru210–H239"], "bonds_to_break": ["H239–H240"], "bonds_free_to_break_or_stay": ["Ru210–O213", "Ru210–O217"]}, "outcome": "Two saddles were found on the path.", "reference": "Its energies count from the prepared surface, unlike the binding's. A barrier from the bound molecule, and the rates, take each state from its own form of the surface, and the plain difference of the two states' energies is 0.09 eV larger.", "values": [{"quantity": "barrier, from the bound molecule to the highest saddle", "eV": {"r²SCAN+rVV10": 1.17, "HSE06-D3(BJ)": 1.2, "optB88-vdW": 1.23, "rev-vdW-DF2": 1.24}, "agreement": "The slab's 4 methods with dispersion span 0.07 eV, or 6% of r²SCAN+rVV10's value."}, {"quantity": "energy of the highest saddle, from the reactants apart", "eV": {"r²SCAN+rVV10": 1.09, "HSE06-D3(BJ)": 1.1, "optB88-vdW": 1.12, "rev-vdW-DF2": 1.16}, "agreement": "The slab's 4 methods with dispersion agree on the sign, and span 0.07 eV, or 6% of r²SCAN+rVV10's value."}, {"quantity": "reaction energy with all the products on the surface, from the reactants apart", "eV": {"r²SCAN+rVV10": 0.76, "HSE06-D3(BJ)": 0.67, "optB88-vdW": 0.85, "rev-vdW-DF2": 0.84}, "agreement": "The slab's 4 methods with dispersion agree on the sign, and span 0.18 eV, or 24% of r²SCAN+rVV10's value."}, {"quantity": "reaction energy with the by-product in the gas, from the reactants apart", "eV": {"r²SCAN+rVV10": 0.96, "HSE06-D3(BJ)": 0.77, "optB88-vdW": 1.07, "rev-vdW-DF2": 0.94}, "agreement": "The slab's 4 methods with dispersion agree on the sign, and span 0.30 eV, or 31% of r²SCAN+rVV10's value."}, {"quantity": "desorption energy of the by-product, which includes the surface's relaxation afterwards, with no barrier searched for", "eV": {"r²SCAN+rVV10": 0.2, "HSE06-D3(BJ)": 0.1, "optB88-vdW": 0.22, "rev-vdW-DF2": 0.11}, "agreement": "The slab's 4 methods with dispersion agree on the sign, and span 0.12 eV, or 60% of r²SCAN+rVV10's value."}], "states": [{"state": "the path's start", "is": "a minimum", "energy_eV": 0.0, "lengths_Å": {"H240–O213": 3.0, "Ru210–H239": 4.65, "H239–H240": 0.74, "Ru210–O213": 1.99, "Ru210–O217": 2.01}, "bonded_neighbours_Å": {"Ru210": "O144 1.99, O231 1.99, O227 1.99, O213 1.99, O217 2.01, O205 2.13", "O213": "C212 1.28, Ru210 1.99", "O217": "C215 1.28, Ru210 2.01", "H239": "H240 0.74", "H240": "H239 0.74"}, "bader_charges_e": {"Ru210": 1.69, "O213": -1.16, "O217": -1.17, "H239": -0.02, "H240": 0.02, "sum over the atoms from the gas": 0.0}, "moments_muB": {"cell": 1.0, "Ru210": 0.8}, "gap_eV": {"r²SCAN+rVV10": 1.03, "HSE06-D3(BJ)": 2.57}, "dipole_e_Å": 1.51}, {"state": "saddle 1", "is": "a saddle", "energy_eV": 1.09, "lengths_Å": {"H240–O213": 2.31, "Ru210–H239": 2.07, "H239–H240": 0.77, "Ru210–O213": 2.44, "Ru210–O217": 2.09}, "angles_deg": {"H239–H240–O213": 87, "Ru210–O213–H240": 52, "H240–H239–Ru210": 80, "O213–Ru210–H239": 64, "O217–Ru210–H239": 104}, "imaginary_wavenumber_per_cm": 250, "bonded_neighbours_Å": {"Ru210": "O144 1.94, O231 2.01, O227 2.01, O217 2.09, O205 2.13", "O213": "C212 1.26", "O217": "C215 1.28, Ru210 2.09", "H239": "H240 0.77", "H240": "H239 0.77"}, "bader_charges_e": {"Ru210": 1.6, "O213": -1.22, "O217": -1.19, "H239": 0.01, "H240": 0.03}, "moments_muB": {"cell": 1.0, "Ru210": 0.79}, "gap_eV": {"r²SCAN+rVV10": 1.33, "HSE06-D3(BJ)": 2.9}, "dipole_e_Å": 1.35}, {"state": "intermediate 1", "is": "a minimum", "energy_eV": 0.57, "lengths_Å": {"H240–O213": 3.44, "Ru210–H239": 1.71, "H239–H240": 0.86, "Ru210–O213": 3.77, "Ru210–O217": 2.0}, "other_bonds_since_the_reactants": "Ru210–H240 formed"}, {"state": "saddle 2", "is": "a saddle", "energy_eV": 0.91, "lengths_Å": {"H240–O213": 1.28, "Ru210–H239": 1.64, "H239–H240": 1.05, "Ru210–O213": 3.05, "Ru210–O217": 2.04}, "angles_deg": {"H239–H240–O213": 154, "Ru210–O213–H240": 20, "H240–H239–Ru210": 87, "O213–Ru210–H239": 47, "O217–Ru210–H239": 98}, "imaginary_wavenumber_per_cm": 755, "bonded_neighbours_Å": {"Ru210": "H239 1.64, H240 1.90, O231 1.98, O227 1.99, O205 2.04, O217 2.04, O144 2.11", "O213": "C212 1.28", "O217": "C215 1.27, Ru210 2.04", "H239": "Ru210 1.64", "H240": "Ru210 1.90"}, "bader_charges_e": {"Ru210": 1.52, "O213": -1.19, "O217": -1.19, "H239": -0.23, "H240": 0.39}, "moments_muB": {"cell": 1.0, "Ru210": 0.81}, "gap_eV": {"r²SCAN+rVV10": 1.1, "HSE06-D3(BJ)": 2.57}, "dipole_e_Å": 1.36}, {"state": "the path's end", "is": "a minimum", "energy_eV": 0.76, "lengths_Å": {"H240–O213": 1.02, "Ru210–H239": 1.6, "H239–H240": 1.53, "Ru210–O213": 3.19, "Ru210–O217": 2.04}, "bonded_neighbours_Å": {"Ru210": "H239 1.60, O231 1.97, O227 1.98, O217 2.04, O205 2.04, O144 2.19", "O213": "H240 1.02, C212 1.32", "O217": "C215 1.25, Ru210 2.04", "H239": "Ru210 1.60", "H240": "O213 1.02"}, "bader_charges_e": {"Ru210": 1.44, "O213": -1.2, "O217": -1.19, "H239": -0.25, "H240": 0.59}, "moments_muB": {"cell": 1.0, "Ru210": 0.85}, "gap_eV": {"r²SCAN+rVV10": 1.1, "HSE06-D3(BJ)": 2.56}, "dipole_e_Å": 1.27}, {"state": "the surface after the step", "is": "a minimum", "lengths_Å": {"Ru210–H239": 1.56}, "bonded_neighbours_Å": {"Ru210": "H239 1.56, O231 1.99, O227 2.01, O144 2.07, O205 2.07", "H239": "Ru210 1.56"}, "bader_charges_e": {"Ru210": 1.28, "H239": -0.15}, "moments_muB": {"cell": 1.0, "Ru210": 0.85}, "gap_eV": {"r²SCAN+rVV10": 1.27, "HSE06-D3(BJ)": 2.87}, "band_edges_from_the_vacuum_eV": {"r²SCAN+rVV10": {"highest_filled": -4.42, "lowest_empty": -3.15}, "HSE06-D3(BJ)": {"highest_filled": -5.26, "lowest_empty": -2.39}}, "dipole_e_Å": 1.07}, {"state": "the leaving gas", "is": "a molecule of C₅H₈O₂", "lengths_Å": {"H240–O213": 1.04}, "bonded_neighbours_Å": {"O213": "H240 1.04, C212 1.31", "O217": "C215 1.25", "H240": "O213 1.04"}, "bader_charges_e": {"O213": -1.2, "O217": -1.2, "H240": 0.64}, "homo_lumo_gap_eV": {"r²SCAN+rVV10": 4.03, "HSE06-D3(BJ)": 4.89}}], "vibrations_at_its_top": {"method": "r²SCAN+rVV10, harmonic, with imaginary wavenumbers written as negative", "moving_atoms": "C5H11O2", "zero_point_energy_less_the_reactants_eV": 0.09, "wavenumbers_per_cm": [4015, 3653, 3511, 3195, 3134, 3133, 3098, 3085, 3030, 3021, 1609, 1541, 1487, 1469, 1466, 1463, 1432, 1376, 1372, 1280, 1209, 1042, 1039, 1028, 1026, 953, 945, 943, 829, 787, 765, 677, 650, 632, 619, 573, 541, 509, 426, 411, 379, 318, 281, 250, 220, 175, 160, 143, 123, 64, 48, 42, 23, -229]}, "positions_Å": {"saddle 1": "O144 13.05 6.30 17.42; O205 14.58 8.00 18.68; Ru210 13.61 6.20 19.27; C211 13.40 8.52 23.33; C212 12.96 7.92 22.01; O213 13.86 7.74 21.15; C214 11.59 7.64 21.82; C215 11.05 7.31 20.58; C216 9.56 7.31 20.39; O217 11.70 7.01 19.53; H218 12.56 8.73 23.99; H219 13.96 9.43 23.14; H220 14.08 7.82 23.82; H221 10.91 7.85 22.62; H222 9.30 7.91 19.52; H223 9.03 7.69 21.26; H224 9.22 6.29 20.20; O227 12.61 4.49 19.51; O231 15.31 5.35 18.63; H239 14.06 5.34 21.10; H240 14.75 5.62 20.90", "the surface after the step": "O144 13.07 6.30 17.47; O205 15.02 7.98 18.40; Ru210 15.06 5.97 17.90; O227 15.01 4.00 17.50; O231 17.03 5.91 18.15; H239 14.80 5.50 19.37"}}], "rates": {"about": "Rates are by transition-state theory, from each named method's energies on r²SCAN+rVV10's structures, with a value for each temperature. The spread is the range of the methods' logarithms. rev-vdW-DF2 and optB88-vdW are close kin, so their agreement shows little. Gases are ideal, with their translation, rigid rotation, symmetry number and spin. Calculated vibrations are r²SCAN+rVV10's harmonic ones, of the whole molecule and of the surface's light atoms that it engages. A small imaginary one counts as real, and any under 50 cm⁻¹ is raised to that. Every site is taken to cover 0.2 nm², to match the calculated one, to ignore its neighbours and to trap each molecule that strikes it while it's empty. Desorption follows from that by detailed balance. “At once” marks a constant over kT/h, about 10¹³ s⁻¹, where this theory fails and no spread is given. A reaction's rate is how fast an unreacted site is converted for good, if that were its only reaction. A product can fall back until its by-product leaves, or until a further step uses it up, which is assumed to take a second. Only the time that a site spends unreacted is counted, so a rate can exceed that step's. The rate includes the wait for a molecule, so it can't exceed the collisions, and methods that all reach that limit may still differ on the barrier. Tunnelling, other conformers and a weakly bound molecule's free gliding are left out, so the spread isn't the whole error. These are single steps on an ideal face, and not rates of growth.", "celsius": [150, 250, 350, 450], "gas_pressure_Pa": 10, "log10_collisions_with_a_site_per_second": [5.3, 5.2, 5.2, 5.1], "the_whole_molecule": {"vibrations": "calculated", "entropy_of_adsorption_J_per_mol_K_at_250_C_and_1_bar": -71, "desorption": {"log10_prefactor_per_second_at_250_C": 12.7, "arrhenius_activation_energy_eV_at_250_C": {"optB88-vdW": 0.01, "HSE06-D3(BJ)": 0.01}, "log10_rate_constant_per_second": {"r²SCAN+rVV10": [12.8, 12.8, 12.8, 12.7], "rev-vdW-DF2": [12.8, 12.8, 12.8, 12.7], "optB88-vdW": [12.5, 12.6, 12.6, 12.6], "HSE06-D3(BJ)": [12.6, 12.6, 12.6, 12.6], "spread": [0.3, 0.2, 0.2, 0.1]}}, "log10_share_of_sites_taken_if_it_did_not_react": {"r²SCAN+rVV10": [-7.6, -7.6, -7.6, -7.6], "rev-vdW-DF2": [-7.5, -7.6, -7.6, -7.6], "optB88-vdW": [-7.3, -7.4, -7.4, -7.4], "HSE06-D3(BJ)": [-7.3, -7.4, -7.4, -7.4], "spread": [0.3, 0.2, 0.2, 0.2]}}, "reactions": [{"equation": "Ru(acac)₂* + H₂ → RuH(acac)* + Hacac", "vibrations": "calculated", "over_its_transition_state_from_the_bound_molecule": {"log10_prefactor_per_second_at_250_C": 11.1, "arrhenius_activation_energy_eV_at_250_C": {"r²SCAN+rVV10": 1.17, "rev-vdW-DF2": 1.24, "optB88-vdW": 1.23, "HSE06-D3(BJ)": 1.2}, "log10_rate_constant_per_second": {"r²SCAN+rVV10": [-2.8, -0.2, 1.6, 2.9], "rev-vdW-DF2": [-3.6, -0.8, 1.1, 2.5], "optB88-vdW": [-3.5, -0.7, 1.2, 2.6], "HSE06-D3(BJ)": [-3.2, -0.4, 1.4, 2.7], "spread": [0.8, 0.6, 0.5, 0.4]}}, "log10_reverse_rate_constant_per_second": {"r²SCAN+rVV10": [10.8, 11.4, 11.8, 12.1], "rev-vdW-DF2": [10.9, 11.5, 11.9, 12.2], "optB88-vdW": [11.5, 12.0, 12.3, 12.6], "HSE06-D3(BJ)": [9.6, 10.4, 11.0, 11.5], "spread": [1.9, 1.6, 1.3, 1.1]}, "desorption_of_its_by_product": "at once", "log10_chance_that_a_colliding_molecule_reacts_before_it_leaves": {"r²SCAN+rVV10": [-15.7, -13.0, -11.1, -9.8], "rev-vdW-DF2": [-16.4, -13.6, -11.7, -10.3], "optB88-vdW": [-16.0, -13.3, -11.4, -10.0], "HSE06-D3(BJ)": [-15.7, -13.0, -11.2, -9.8], "spread": [0.7, 0.6, 0.6, 0.5]}, "log10_rate_per_site_per_second": {"r²SCAN+rVV10": [-10.4, -7.8, -6.0, -4.7], "rev-vdW-DF2": [-11.2, -8.4, -6.5, -5.1], "optB88-vdW": [-10.8, -8.1, -6.2, -4.9], "HSE06-D3(BJ)": [-10.5, -7.8, -6.0, -4.7], "spread": [0.8, 0.6, 0.5, 0.4]}}]}, "notes_on_the_results": {"doubts": ["The fragment is taken as given. By r²SCAN+rVV10 at 250 °C and 10 Pa it forms at 10^-2.5 s⁻¹ for each site."]}, "run_times": ["r²SCAN+rVV10 relaxation, with the learned potential PET-MAD choosing the steps, 9 runs (225 to 240 atoms): 547 to 1,131 s each on 32 vCPUs (AMD EPYC, Intel Xeon).", "r²SCAN+rVV10 single point, with a search for lower electronic states, 19 runs (225 to 240 atoms): 259 to 807 s each on 32 vCPUs (AMD EPYC, Intel Xeon).", "r²SCAN+rVV10 relaxation of a molecule in the DFT code, with the learned potential PET-MAD choosing the steps, 3 runs (2 to 15 atoms): 13 to 39 s each on 8 vCPUs (AMD EPYC).", "r²SCAN+rVV10 single point of a molecule in the DFT code, with a search for lower electronic states, 3 runs (2 to 15 atoms): 18 to 43 s each on 8 vCPUs (AMD EPYC).", "search for the step's paths with the learned potential PET-MAD and D3(BJ) (240 atoms): 7,117 s on 16 vCPUs (Intel Xeon).", "first guesses at the step's saddles with the learned potential PET-MAD and D3(BJ) (240 atoms): 765 s on 16 vCPUs (Intel Xeon).", "searches for saddles and their ends with a learned potential, and not DFT, 3 runs (240 atoms): 52 to 535 s each on one shared H100.", "turning groups about their bonds, with no energies: 3 s on 4 vCPUs (Intel Xeon).", "checks of the proposed structures with the learned potential PET-MAD and D3(BJ) (240 atoms): 1,179 s on 8 vCPUs (Intel Xeon).", "r²SCAN+rVV10 search for saddles and their ends in the DFT code, with the learned potential PET-MAD choosing the steps, 4 runs (240 atoms): 3,603 to 40,813 s each on 32 vCPUs (Intel Xeon).", "anneals by molecular dynamics, and relaxations with a learned potential, and not DFT, 2 runs (225 atoms): 19 to 37 s each on one shared H100.", "rev-vdW-DF2 single point of a molecule in the DFT code, with a search for lower electronic states, 3 runs (2 to 15 atoms): 10 to 69 s each on 8 vCPUs (AMD EPYC, Intel Xeon).", "optB88-vdW single point of a molecule in the DFT code, with a search for lower electronic states, 3 runs (2 to 15 atoms): 10 to 73 s each on 8 vCPUs (AMD EPYC, Intel Xeon).", "HSE06-D3(BJ) single point of a molecule in the DFT code, with a search for lower electronic states, 3 runs (2 to 15 atoms): 9 to 101 s each on 8 vCPUs (AMD EPYC, Intel Xeon).", "rev-vdW-DF2 single point, with a search for lower electronic states, 2 runs (238 atoms): 247 to 445 s each on 32 vCPUs (AMD EPYC).", "optB88-vdW single point, with a search for lower electronic states, 2 runs (238 atoms): 245 to 431 s each on 32 vCPUs (AMD EPYC, Intel Xeon).", "HSE06-D3(BJ) single point, with a search for lower electronic states, 2 runs (238 atoms): 1,685 to 2,041 s each on 32 vCPUs (AMD EPYC).", "rev-vdW-DF2 single points on 5 structures in the DFT code, with a search for lower electronic states, 2 runs (240 atoms): 848 to 1,323 s each on 32 vCPUs (AMD EPYC).", "optB88-vdW single points on 5 structures in the DFT code, with a search for lower electronic states, 2 runs (240 atoms): 942 to 1,552 s each on 32 vCPUs (AMD EPYC).", "HSE06-D3(BJ) single points on 5 structures in the DFT code, with a search for lower electronic states, 2 runs (240 atoms): 6,469 to 10,531 s each on 32 vCPUs (AMD EPYC, Intel Xeon).", "r²SCAN+rVV10 force constants by finite differences in the DFT code, 9 runs (225 to 240 atoms): 754 to 3,985 s each on 32 vCPUs (AMD EPYC, Intel Xeon).", "r²SCAN+rVV10 force constants by finite differences in the DFT code, 2 runs (2 to 15 atoms): 25 to 428 s each on 8 vCPUs (AMD EPYC)."]}